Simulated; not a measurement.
{"material": "amorphous SiO₂/largely crystalline HfO₂ with an oxide layer of 75% Nd and 25% Dy", "family": "dipole layers between amorphous silica and largely crystalline hafnia", "design": {"dopant": "Dy", "codopant": "Nd", "share": 75}, "added_cations_1e14_per_cm2": {"Dy": 1.81, "Nd": 5.44}, "method": "Learned potentials made this structure. NEP89 quenched the two films, and PET-MAD relaxed them, and then, with every mass set to 25 u, melted the middle of the stack at 5000 K, held it at 3200 K for 4.5 ps, cooled it to 1400 K in 9 ps and then to 100 K, and relaxed it. r²SCAN in our DFT code at 500 eV (PAW, Γ point, dipole correction) then relaxed it for up to 12 steps, towards 0.12 eV/Å. Atoms tagged 0 stayed where the potentials put them, and those tagged 2 moved as one body. The undoped stacks' and crystalline oxides' values were calculated beforehand in our DFT code, with the same PAW files. A threshold shift is the vacuum step of a blank, which is the same stack with a layer of HfO₂, less this stack's. The learned potential is poor for open 4f shells, so it melted Y in place of Dy, and only the DFT relaxation tells the two apart. There Dy is trivalent, with its 4f electrons held in the core, so their levels are left out of the gap. The learned potential is poor for open 4f shells, so it melted La in place of Nd, and only the DFT relaxation tells the two apart. There Nd is trivalent, with its 4f electrons held in the core, so their levels are left out of the gap.", "check_against_measurements": "This method missed its check: for six elements, differences between mean shifts were 0.32 V off, where 0.25 was allowed and predicting no change gives 0.44. That supports a large change's direction, and not its size. The other quantities are unchecked. Measured with Dy alone, in other stacks: about −0.25 V from a 1 nm cap, of which an unknown share reached the interface (Van Elshocht et al., Journal of Vacuum Science and Technology B 27, 209, 2009). No measured shift was compared for Nd.", "limits": "There is no silicon channel, gate metal or fixed charge, and the layer was put at the interface by hand. The potentials have no explicit long-range electrostatics. PET-MAD's energies favour large dipoles more than r²SCAN's do, so it probably exaggerates differences between layers. The slab's free faces can set its gap. The melt's height is fixed by an assumed volume for each oxide, which the added thickness mostly repeats.", "note": "This is one small glass. Its step scatters from glass to glass by 0.6 to 1.2 V, depending on the layer, so only the mean of many is a prediction. A state's shares are as our DFT code divides it among the atoms, and another division would give other shares.", "caution": "Some of these results are doubtful; see the notes after them.", "zero_of_the_shifts": "The blank only adds HfO₂ to HfO₂, which should shift nothing, yet its vacuum step lies 0.26 ± 0.05 V from that of the stack with no layer, for an unknown cause. So the zero of these shifts is unsure by about that much, and those from the blank were mostly more negative than the measured ones.", "threshold_shift_of_all_cells_V": {"mean": -0.584, "standard_error": 0.072, "cells": 128, "mean_from_the_stack_with_no_layer": -0.319}, "r2SCAN": {"vacuum_step_hafnia_less_silica_eV": -1.347, "slab_gap_eV": 3.875, "highest_filled_state_shares": {"Si": 0.0, "O": 0.95, "Hf": 0.01, "Nd": 0.02, "Dy": 0.01}, "lowest_empty_state_shares": {"Si": 0.0, "O": 0.39, "Hf": 0.61, "Nd": 0.0, "Dy": 0.0}, "threshold_shift_V": -0.675, "largest_force_left_eV_per_angstrom": 0.1, "dopants": {"Dy": {"effective_coordination_number": 6.13, "oxygen_bond_angstrom": 2.295, "share_of_its_oxygens_on_Si": 0.42, "share_of_its_oxygens_on_Hf": 0.42}, "Nd": {"effective_coordination_number": 4.83, "oxygen_bond_angstrom": 2.346, "share_of_its_oxygens_on_Si": 0.48, "share_of_its_oxygens_on_Hf": 0.4}}, "Si_O_Si_bridges": 43, "oxygens_on_one_Si": 10, "O_O_bonds": 0}, "structure_from_the_learned_potentials": {"cell_angstrom": [10.5, 10.5, 29.0], "elements": "Si O O Si O O Si O O O O O O O O O O O Si Si O Si O O O O Si Si O O Si O O Si Si O Si O Si Si O O O O Si Si O O O O O O O Si Si O O O Si Si Si O O Si O O O Si O O O Si O Hf Hf O Hf O O O Hf O O Hf O O O O O O Hf Hf Hf O O O O Hf O Hf Hf O O Hf Hf O O Hf O Hf Hf O Hf O Hf O Hf O O O O O Hf O O Hf O O O Hf O O O O O O O O O O O Hf O Hf Nd O Nd Nd O O O O O O Nd O Nd O O Dy O Nd O Dy", "tags": "11011001011100100110111101100100010001010000011110010010001101101000101011122212211221222112121122221112122112222112111122112212112121122122111211111111111111111111", "positions_angstrom": [[4.109, 9.766, 11.338], [3.563, 6.772, 9.588], [6.627, 9.704, 5.275], [9.372, 1.946, 11.77], [8.101, 6.281, 11.957], [6.718, 4.893, 7.469], [4.509, 2.993, 8.182], [5.884, 2.916, 9.03], [7.6, 8.615, 7.566], [2.746, 0.01, 11.937], [3.842, 5.88, 14.646], [6.81, 9.834, 9.973], [5.556, 5.339, 5.131], [1.045, 4.351, 5.792], [4.041, 9.831, 9.747], [8.348, 3.036, 8.132], [1.243, 9.675, 5.406], [7.43, 4.698, 10.062], [3.989, 6.71, 11.125], [0.204, 8.68, 6.182], [4.129, 8.201, 11.726], [7.025, 10.314, 11.539], [0.356, 5.676, 12.845], [0.608, 7.414, 10.257], [4.457, 6.346, 7.251], [0.986, 9.958, 10.039], [3.817, 7.407, 15.266], [7.862, 9.688, 6.351], [9.864, 2.401, 6.095], [5.446, 5.933, 11.327], [4.021, 10.445, 8.291], [7.293, 3.114, 5.684], [2.915, 6.08, 5.158], [0.828, 3.03, 9.783], [3.371, 5.82, 8.314], [4.822, 3.277, 6.602], [7.117, 3.914, 8.712], [7.96, 1.138, 11.538], [1.555, 5.878, 6.048], [7.033, 6.083, 10.803], [3.652, 4.265, 8.731], [3.831, 10.454, 5.171], [1.917, 5.953, 7.629], [3.85, 1.557, 8.381], [6.113, 4.17, 6.13], [1.572, 4.855, 12.173], [7.007, 7.252, 9.691], [7.61, 0.486, 15.726], [5.401, 0.038, 11.976], [1.891, 1.73, 6.024], [5.171, 9.845, 7.31], [1.233, 4.349, 10.635], [8.015, 0.734, 6.84], [0.844, 2.901, 6.528], [1.4, 0.561, 11.105], [9.223, 9.119, 5.674], [2.683, 10.059, 7.456], [0.941, 3.118, 8.142], [0.221, 8.674, 9.387], [7.617, 8.66, 9.191], [2.395, 0.167, 5.969], [2.168, 3.741, 13.211], [0.132, 0.836, 12.111], [8.362, 2.306, 6.661], [1.87, 1.885, 10.322], [4.749, 7.971, 5.252], [0.517, 7.113, 5.79], [4.431, 6.442, 5.637], [9.117, 8.876, 9.777], [0.293, 8.938, 7.789], [9.87, 2.525, 10.306], [5.069, 9.499, 5.71], [9.722, 4.255, 15.77], [6.852, 2.09, 19.715], [6.227, 1.857, 16.098], [3.843, 9.101, 22.049], [4.96, 7.352, 22.338], [6.325, 0.349, 23.81], [4.663, 0.459, 16.449], [3.842, 5.606, 22.05], [4.958, 0.351, 22.335], [10.497, 2.555, 17.921], [7.728, 3.968, 19.589], [7.624, 9.095, 23.439], [3.843, 2.103, 22.048], [10.3, 7.347, 20.217], [9.093, 5.598, 22.05], [6.37, 2.095, 21.852], [8.768, 0.345, 23.861], [7.826, 0.268, 19.749], [9.0, 7.292, 18.439], [2.375, 9.099, 23.443], [0.916, 5.572, 19.745], [3.519, 3.853, 23.862], [10.14, 5.574, 18.201], [5.218, 3.822, 20.203], [8.768, 3.844, 23.86], [4.958, 3.854, 22.336], [8.773, 7.347, 23.867], [7.62, 2.094, 23.436], [4.219, 0.324, 18.383], [5.459, 2.097, 18.205], [0.321, 0.38, 19.969], [2.372, 2.101, 23.438], [3.89, 7.54, 18.579], [1.076, 3.852, 23.812], [9.095, 9.095, 22.049], [1.099, 8.958, 19.684], [3.2, 7.175, 16.773], [10.212, 7.347, 22.341], [10.208, 3.846, 22.336], [1.124, 9.09, 21.859], [7.623, 5.596, 23.439], [7.705, 7.303, 19.972], [6.681, 9.103, 19.706], [3.524, 7.354, 23.869], [1.039, 2.287, 19.558], [10.486, 8.722, 18.073], [10.475, 3.842, 20.312], [1.746, 1.611, 15.481], [6.371, 9.093, 21.855], [6.331, 7.347, 23.812], [4.025, 3.64, 18.484], [4.051, 3.812, 16.534], [6.326, 3.85, 23.81], [2.372, 5.602, 23.442], [2.775, 9.447, 18.731], [1.12, 2.095, 21.854], [7.574, 5.871, 17.755], [8.756, 3.963, 17.533], [6.371, 5.597, 21.854], [7.954, 2.075, 17.95], [1.121, 5.595, 21.856], [2.276, 7.126, 19.676], [2.19, 4.242, 18.986], [3.519, 0.353, 23.86], [9.092, 2.094, 22.046], [5.451, 7.616, 15.559], [1.081, 7.346, 23.817], [1.077, 0.351, 23.811], [7.856, 8.823, 17.8], [6.496, 5.591, 19.712], [5.183, 7.359, 20.241], [10.209, 0.346, 22.337], [1.529, 3.724, 15.631], [5.228, 2.153, 14.399], [3.34, 0.494, 14.525], [9.825, 7.801, 12.299], [6.544, 5.076, 14.122], [9.189, 3.065, 12.87], [8.96, 7.365, 14.419], [7.075, 3.693, 16.327], [5.264, 0.342, 20.168], [4.905, 5.624, 18.366], [9.236, 0.295, 17.602], [7.67, 9.232, 12.537], [7.31, 8.756, 14.928], [2.898, 1.828, 18.864], [3.166, 8.66, 14.525], [8.744, 4.964, 13.877], [2.959, 5.787, 11.943], [4.709, 4.2, 13.266], [5.264, 9.023, 18.273], [5.746, 5.43, 16.174]]}, "structure_after_r2SCAN": {"cell_angstrom": [10.5, 10.5, 29.0], "elements": "Si O O Si O O Si O O O O O O O O O O O Si Si O Si O O O O Si Si O O Si O O Si Si O Si O Si Si O O O O Si Si O O O O O O O Si Si O O O Si Si Si O O Si O O O Si O O O Si O Hf Hf O Hf O O O Hf O O Hf O O O O O O Hf Hf Hf O O O O Hf O Hf Hf O O Hf Hf O O Hf O Hf Hf O Hf O Hf O Hf O O O O O Hf O O Hf O O O Hf O O O O O O O O O O O Hf O Hf Nd O Nd Nd O O O O O O Nd O Nd O O Dy O Nd O Dy", "tags": "11011001011100100110111101100100010001010000011110010010001101101000101011122212211221222112121122221112122112222112111122112212112121122122111211111111111111111111", "positions_angstrom": [[4.105, 9.755, 11.312], [3.568, 6.814, 9.545], [6.627, 9.704, 5.275], [9.382, 1.961, 11.726], [8.155, 6.353, 11.863], [6.718, 4.893, 7.469], [4.509, 2.993, 8.182], [5.874, 2.934, 9.049], [7.6, 8.615, 7.566], [2.726, -0.002, 11.873], [4.083, 6.108, 14.441], [6.871, 9.869, 9.952], [5.556, 5.339, 5.131], [1.045, 4.351, 5.792], [4.045, 9.801, 9.724], [8.348, 3.036, 8.132], [1.243, 9.675, 5.406], [7.47, 4.715, 10.038], [4.016, 6.74, 11.069], [0.204, 8.68, 6.182], [4.209, 8.202, 11.693], [7.034, 10.373, 11.513], [0.358, 5.803, 12.731], [0.844, 7.76, 10.419], [4.457, 6.346, 7.251], [0.908, 10.268, 9.83], [4.051, 7.609, 15.071], [7.862, 9.688, 6.351], [9.864, 2.401, 6.095], [5.45, 5.913, 11.243], [4.021, 10.445, 8.291], [7.293, 3.114, 5.684], [2.915, 6.08, 5.158], [0.851, 3.087, 9.785], [3.371, 5.82, 8.314], [4.822, 3.277, 6.602], [7.117, 3.914, 8.712], [7.935, 1.219, 11.488], [1.555, 5.878, 6.048], [7.048, 6.099, 10.765], [3.652, 4.265, 8.731], [3.831, 10.454, 5.171], [1.917, 5.953, 7.629], [3.85, 1.557, 8.381], [6.113, 4.17, 6.13], [1.577, 4.954, 12.118], [6.961, 7.277, 9.665], [8.007, 0.757, 15.444], [5.393, 0.064, 11.919], [1.891, 1.73, 6.024], [5.171, 9.845, 7.31], [1.203, 4.454, 10.583], [8.015, 0.734, 6.84], [0.844, 2.901, 6.528], [1.399, 0.643, 11.07], [9.223, 9.119, 5.674], [2.683, 10.059, 7.456], [0.941, 3.118, 8.142], [0.277, 8.829, 9.405], [7.636, 8.659, 9.188], [2.395, 0.167, 5.969], [2.186, 3.866, 13.177], [0.114, 0.83, 12.075], [8.362, 2.306, 6.661], [1.933, 2.026, 10.431], [4.749, 7.971, 5.252], [0.517, 7.113, 5.79], [4.431, 6.442, 5.637], [9.149, 8.785, 9.786], [0.293, 8.938, 7.789], [9.901, 2.536, 10.272], [5.069, 9.499, 5.71], [10.184, 4.437, 15.494], [7.305, 2.333, 19.319], [6.59, 2.127, 15.658], [4.348, 9.339, 21.643], [5.466, 7.591, 21.932], [6.83, 0.588, 23.404], [5.134, 0.634, 16.068], [4.347, 5.844, 21.643], [5.463, 0.59, 21.929], [10.97, 2.724, 17.528], [8.177, 4.225, 19.278], [8.129, 9.333, 23.032], [4.348, 2.342, 21.641], [10.777, 7.576, 19.791], [9.598, 5.837, 21.643], [6.875, 2.334, 21.445], [9.273, 0.584, 23.454], [8.308, 0.494, 19.31], [9.475, 7.538, 17.999], [2.88, 9.338, 23.036], [1.413, 5.819, 19.315], [4.024, 4.092, 23.455], [10.588, 5.818, 17.818], [5.662, 4.057, 19.794], [9.273, 4.082, 23.453], [5.463, 4.093, 21.929], [9.278, 7.586, 23.46], [8.126, 2.333, 23.03], [4.681, 0.57, 18.004], [5.923, 2.346, 17.782], [0.783, 0.619, 19.588], [2.878, 2.34, 23.031], [4.336, 7.788, 18.184], [1.582, 4.09, 23.405], [9.6, 9.333, 21.643], [1.557, 9.201, 19.278], [3.329, 7.422, 16.531], [10.717, 7.585, 21.935], [10.713, 4.085, 21.93], [1.629, 9.329, 21.452], [8.128, 5.834, 23.032], [8.196, 7.558, 19.546], [7.149, 9.337, 19.304], [4.029, 7.592, 23.462], [1.511, 2.496, 19.167], [10.906, 9.027, 17.686], [11.004, 4.085, 19.903], [2.119, 1.646, 15.368], [6.876, 9.332, 21.448], [6.836, 7.586, 23.406], [4.481, 3.89, 18.088], [4.577, 3.958, 16.116], [6.832, 4.088, 23.404], [2.878, 5.84, 23.035], [3.243, 9.712, 18.378], [1.625, 2.334, 21.447], [7.992, 6.074, 17.395], [9.183, 4.215, 17.191], [6.876, 5.835, 21.447], [8.419, 2.379, 17.625], [1.626, 5.834, 21.45], [2.764, 7.38, 19.335], [2.594, 4.499, 18.36], [4.024, 0.591, 23.454], [9.597, 2.333, 21.64], [5.668, 7.796, 15.487], [1.586, 7.585, 23.41], [1.582, 0.59, 23.405], [8.282, 9.054, 17.348], [6.958, 5.849, 19.304], [5.673, 7.595, 19.839], [10.714, 0.584, 21.93], [1.843, 3.772, 15.575], [5.496, 2.284, 14.003], [3.687, 0.666, 14.275], [9.766, 7.856, 12.245], [6.643, 5.139, 13.753], [9.245, 3.085, 12.819], [8.986, 7.439, 14.423], [7.615, 3.932, 15.827], [5.762, 0.607, 19.768], [5.318, 5.861, 17.973], [9.645, 0.565, 17.232], [7.702, 9.334, 12.54], [7.503, 9.002, 14.96], [3.394, 2.095, 18.556], [3.534, 8.905, 14.305], [8.865, 4.981, 13.781], [2.986, 5.826, 11.879], [4.729, 4.329, 13.118], [5.722, 9.278, 17.902], [6.137, 5.63, 15.781]]}, "notes_on_the_results": {"known_limit": "Where our DFT code holds a lanthanide's 4f shell in the core, it uses pslibrary's PAW files with an added f projector. That projector was set by agreement with VASP, so a repeat in VASP isn't wholly independent. "}, "run_times": ["melt and quench of 2 cells with the learned potential PET-MAD, 64 runs (164 atoms): 2,217 to 6,336 s each on 4 vCPUs (AMD EPYC, Intel Xeon).", "r²SCAN relaxation in our DFT code, 128 runs (164 atoms): 153 to 1,060 s each on 16 vCPUs (AMD EPYC, Intel Xeon).", "HSE06 single point in our DFT code, 4 runs (164 atoms): 430 to 1,171 s each on 16 vCPUs (AMD EPYC, Intel Xeon)."]}